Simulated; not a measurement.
{"formula": "Ba4Sb2O", "space_group": "I4mm", "property": "relaxed structure and formation energy", "method": {"name": "r²SCAN+rVV10", "program": "dft", "known_error": "On compounds with a large volume per atom in our tests, it missed measured formation enthalpies by 0.06 eV per atom and volumes by 1.7% on average. Its competing phases and elements may have used one too. Put on one zero, their energies agreed within 0.13 meV per atom in nine of ten, but about one magnetic run in fifty ended in another state."}, "notes": ["A learned potential took the relaxation's first steps, and DFT finished it. No distortion of lower symmetry was looked for, except any that an order of spins or orbitals brings, so the crystal may be unstable against one.", "The values with spin–orbit coupling rest on a further run, with no atom moved. All the others leave it out.", "The hull is built from a list of measured and predicted phases of these elements, in the same method. Most of those were relaxed by a learned potential and then loosely by DFT, which in a few left the potential's cell as it was.", "A label such as Ba1 counts that element's sites, in the structure's order.", "The formation energy is relative to bcc Ba, rhombohedral Sb and O₂ molecules.", "Without spin–orbit coupling, a narrow gap in r²SCAN+rVV10 of a compound of Sb, Te, Hg or Tl can be too wide as well as too narrow.", "With spin–orbit coupling a gap in r²SCAN+rVV10 is usually too narrow, so it needn't be nearer the real one than the gap without."], "caution": "Some of these results are doubtful; see the notes after them.", "values": {"formation_energy_eV_per_atom": -1.814, "energy_above_hull_meV_per_atom": 0, "cohesive_energy_eV_per_atom": 4.29, "band_gap_eV": 0.91, "gap_is_direct": true, "least_direct_gap_eV": 0.91, "density_g_per_cm3": 5.33, "volume_Å3_per_atom": 36.02, "magnetic_order": "none", "formation_energy_with_spin_orbit_eV_per_atom": -1.815, "band_gap_with_spin_orbit_eV": 0.73, "least_direct_gap_with_spin_orbit_eV": 0.73, "dimensions_of_bonding": 3, "is_polar": true, "nearest_neighbours_Å": {"Ba–O": 2.63, "Ba–Sb": 3.41}, "neighbours": {"Ba1": "1 O at 2.71 Å and 5 Sb (1 at 3.64 and 4 at 3.73 Å)", "Ba2": "5 Sb (1 at 3.41 and 4 at 3.77 Å) and 1 O at 3.68 Å", "Ba3": "2 O at 2.63 Å (165° apart) and 4 Sb (2 at 3.62 and 2 at 3.65 Å)", "Sb1": "9 Ba (1 at 3.41, 4 at 3.62 and 4 at 3.73 Å)", "Sb2": "9 Ba (1 at 3.64, 4 at 3.65 and 4 at 3.77 Å)", "O": "6 Ba (4 at 2.63, 1 at 2.71 and 1 at 3.68 Å) [OBa₅ square pyramid]"}, "shortest_distances_of_other_pairs_Å": {"Ba–Ba": 3.69}, "lowest_mixture_of_other_formulas": [{"formula": "Ba5Sb2O2", "space_group": "P4/mmm", "share_of_atoms": 0.643, "formation_energy_eV_per_atom": -1.997, "structure_is_from": "Alexandria"}, {"formula": "Ba3Sb2", "space_group": "Pnma", "share_of_atoms": 0.357, "formation_energy_eV_per_atom": -1.299, "structure_is_from": "our own calculations"}], "energy_above_that_mixture_meV_per_atom": -66}, "measured": ["Measured on Ba4Sb2O (I4/mmm): volume 33.55 Å³/atom (diffraction)."], "structure": {"cell": {"a": 5.221, "c": 18.496}, "sites": [["Ba", "2a", 0, 0, 0], ["Ba", "2a", 0, 0, 0.3454], ["Ba", "4b", 0, 0.5, 0.1652], ["Sb", "2a", 0, 0, 0.5298], ["Sb", "2a", 0, 0, 0.8033], ["O", "2a", 0, 0, 0.1463]], "relaxed_in": "r²SCAN+rVV10", "before_relaxation": {"source": "a guess, made by putting other elements into another crystal's structure, and relaxing or resizing it with learned potentials", "space_group": "I4mm", "cell": {"a": 5.24, "c": 18.609}, "sites": [["Ba", "2a", 0, 0, 0], ["Ba", "2a", 0, 0, 0.3472], ["Ba", "4b", 0, 0.5, 0.1655], ["Sb", "2a", 0, 0, 0.5303], ["Sb", "2a", 0, 0, 0.8029], ["O", "2a", 0, 0, 0.1461]]}}, "notes_on_the_results": {"notes": ["Another structure of this formula, one from the Materials Project in space group I4/mmm, lies 4 meV per atom above the crystal, which counts as a tie, and has nearly the same volume.", "The relaxed crystal is itself among the listed phases, one built by analogy with a form of Ba₄Bi₂O.", "No moments survive from a start with parallel spins.", "The band gap is direct, at the zone-boundary point k = (0, 0, 1). Here k is in the reciprocal axes of the conventional cell."]}, "run_times": {"relaxation_and_ground_state": ["The learned potential PET-MAD, first guess at the structure, which DFT may not use (7 atoms): 14 s on 4 vCPUs (Intel Xeon).", "r²SCAN+rVV10 single point, 2 runs (7 atoms): 9 s (36 k-points, spin-polarised) and 10 s (75 k-points) on 4 vCPUs (AMD EPYC).", "r²SCAN+rVV10 relaxation (7 atoms, 64 k-points, 6 steps): 15 s on 4 vCPUs (AMD EPYC).", "r²SCAN+rVV10 relaxation (7 atoms, 147 k-points, 2 steps): 8 s on 16 vCPUs (AMD EPYC).", "r²SCAN+rVV10 single point with band energies, 4 runs (7 atoms, 100 k-points): from 7 s (bands at 4 k-points) to 21 s (bands at 55 k-points) on 4 vCPUs (AMD EPYC), summing to 52 s.", "r²SCAN+rVV10+SOC single point with band energies, 2 runs (7 atoms, 75 k-points): 12 s (bands at 6 k-points) and 15 s (with a search for the band edges over many further k-points) on 16 vCPUs (AMD EPYC).", "Together these used 16 vCPU-minutes."]}}